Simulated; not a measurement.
{"formula": "BiPaTe4", "space_group": "P2/m", "property": "orbital make-up of the electronic states", "method": {"name": "r²SCAN+rVV10, with Löwdin's projections of the states", "program": "our DFT code", "known_error": "In our tests on 61 crystals, our DFT code and VASP agreed within 0.05 eV on a centre and 1 point on a share nine times in ten, but another choice of orbitals often changes a share by 10 to 60% of itself, and typically moves a centre by 0.1 eV, or by 0.3 for an early metal's d and 0.7 for a metal's p."}, "notes": ["Our DFT code projects the states on free atoms' orbitals, made orthogonal by Löwdin's method, and our own script averages over energy, so counts and shares are approximate.", "A shell's centre is the mean energy of the middle 80% of its filled states, over all its element's atoms, and its marks are the means around their 10% and 90% points. Its count includes its share of the bonds, so a formally empty shell has one too.", "In reality the 5f states of Pa are much changed by spin–orbit coupling and by correlation, which are left out, so their figures are only a rough guide.", "The shares of the highest filled and the lowest empty state are means over any states that are degenerate with them. Those within 0.3 eV can differ, since a flatter band nearby can outweigh that state.", "The rest of the states lies in shells that aren't named, such as most elements' outer s, or in no orbital, as between the atoms. Most metals' empty p shells aren't projected on, so their neighbours' counts and shares take in part of that weight.", "The d shell of Pa is wide enough to take in part of the neighbours' states, so its weight in the filled states can be too high.", "These states are calculated without spin–orbit coupling, which would split Bi 6p and Te 5p.", "The remaining notes are on the crystal's structure and ground state.", "Few compounds of Pa have been made, so a missing competing phase is likelier than usual.", "Without spin–orbit coupling, the gap in r²SCAN+rVV10 of a compound of Pb, Bi or Po can be far wider than the real one, as it is in PbTe and Bi₂Te₃.", "With spin–orbit coupling a gap in r²SCAN+rVV10 is usually too narrow, so it needn't be nearer the real one than the gap without."], "structure": {"cell": {"a": 7.529, "b": 4.387, "c": 7.292, "beta": 110.31}, "sites": [["Bi", "1a", 0, 0, 0], ["Pa", "1e", 0.5, 0.5, 0], ["Te", "2m", 0.2602, 0, 0.7439], ["Te", "2n", 0.2686, 0.5, 0.2578]], "relaxed_in": "r²SCAN+rVV10", "starting_structure": "a calculated one from the Alexandria database"}, "values": {"filled_shells": {"Bi 6s": {"electrons_per_atom": 2.0, "centre_eV": -10.34, "lower_mark_eV": -12.2, "upper_mark_eV": -3.8}, "Bi 6p": {"electrons_per_atom": 2.5, "centre_eV": null, "lower_mark_eV": null, "upper_mark_eV": -1.5}, "Pa 6d": {"electrons_per_atom": 2.9, "centre_eV": null, "lower_mark_eV": null, "upper_mark_eV": -0.9}, "Pa 5f": {"electrons_per_atom": 1.7, "centre_eV": -0.85, "lower_mark_eV": -2.3, "upper_mark_eV": -0.3}, "Te 5s": {"electrons_per_atom": 1.8, "centre_eV": -10.1, "lower_mark_eV": -11.1, "upper_mark_eV": -7.4}, "Te 5p": {"electrons_per_atom": 4.2, "centre_eV": -1.69, "lower_mark_eV": -3.3, "upper_mark_eV": -0.4}}, "shares_within_0.3_eV_of_the_valence_band_top_percent": {"Te 5p": 75, "Pa 5f": 12, "Bi 6s": 5, "Pa 6d": 5, "Bi 6p": 1, "Te 5s": 1, "the rest": 1}, "shares_within_0.3_eV_of_the_conduction_band_bottom_percent": {"Pa 5f": 93, "Te 5p": 2, "Pa 6d": 2, "Bi 6p": 2, "the rest": 1}, "shares_of_the_highest_filled_state_percent": {"Te 5p": 69, "Pa 5f": 14, "Bi 6s": 8, "Pa 6d": 8, "the rest": 2}, "shares_of_the_lowest_empty_state_percent": {"Pa 5f": 85, "Bi 6p": 11, "Te 5p": 2, "the rest": 2}}, "ground_state": {"method": "r²SCAN+rVV10", "program": "our DFT code", "energy_above_hull_meV_per_atom": 46, "magnetic_order": "none"}, "notes_on_the_results": {"notes": ["Part of Bi 6p lies far down, among the s bands, which pull its lower mark down to −8.6 eV, and can pull its centre too, which comes out at −3.34 eV, so neither is given as a value.", "Part of Pa 6d lies far down, among the s bands, which pull its lower mark down to −10.3 eV, and can pull its centre too, which comes out at −3.11 eV, so neither is given as a value.", "Energies are from the valence-band top, and states are counted down to −12 eV, or −17 for Bi 6s, Bi 6p, Pa 6d, Te 5s and Te 5p. A shell may have gaps between its marks, so its centre is a mean and needn't be a level. Weight in a distant band can pull a mark far out, and the centre too."]}, "run_times": {"this_property": ["Our DFT code, r²SCAN+rVV10 single point with density of states (6 atoms, 140 k-points, 832-point k-mesh for the density of states): 24 s on 16 vCPUs (Intel Xeon)."]}}